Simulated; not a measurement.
{"material": "amorphous SiO₂/largely crystalline HfO₂ with an oxide layer of 75% W and 25% Lu", "family": "dipole layers between amorphous silica and largely crystalline hafnia", "design": {"dopant": "Lu", "codopant": "W", "share": 75}, "added_cations_1e14_per_cm2": {"Lu": 1.81, "W": 5.44}, "method": "Learned potentials made this structure. NEP89 quenched the two films, and PET-MAD relaxed them, and then, with every mass set to 25 u, melted the middle of the stack at 5000 K, held it at 3200 K for 4.5 ps, cooled it to 1400 K in 9 ps and then to 100 K, and relaxed it. r²SCAN at 500 eV (PAW, Γ point, dipole correction) then relaxed it for up to 12 steps, towards 0.12 eV/Å. Atoms tagged 0 stayed where the potentials put them, and those tagged 2 moved as one body. The undoped stacks' and crystalline oxides' values were calculated beforehand in the DFT code, with the same PAW files. A threshold shift is the vacuum step of a blank, which is the same stack with a layer of HfO₂, less this stack's.", "check_against_measurements": "This method missed its check: for six elements, differences between mean shifts were 0.32 V off, where 0.25 was allowed and predicting no change gives 0.44. That supports a large change's direction, and not its size. The other quantities are unchecked. No measured shift was compared for Lu. No measured shift was compared for W.", "limits": "There is no silicon channel, gate metal or fixed charge, and the layer was put at the interface by hand. The potentials have no explicit long-range electrostatics. PET-MAD's energies favour large dipoles more than r²SCAN's do, so it probably exaggerates differences between layers. The slab's free faces can set its gap. The melt's height is fixed by an assumed volume for each oxide, which the added thickness mostly repeats.", "note": "This is one small glass. Its step scatters from glass to glass by 0.6 to 1.2 V, depending on the layer, so only the mean of many is a prediction. A state's shares are as the DFT code divides it among the atoms, and another division would give other shares.", "zero_of_the_shifts": "The blank only adds HfO₂ to HfO₂, which should shift nothing, yet its vacuum step lies 0.26 ± 0.05 V from that of the stack with no layer, for an unknown cause. So the zero of these shifts is unsure by about that much, and those from the blank were mostly more negative than the measured ones. This layer's mean shift is negative from the blank and positive from the stack with no layer, so the calculation doesn't show which way it moves a threshold.", "threshold_shift_of_all_cells_V": {"mean": -0.038, "standard_error": 0.074, "cells": 126, "mean_from_the_stack_with_no_layer": 0.243}, "r2SCAN": {"vacuum_step_hafnia_less_silica_eV": -3.769, "slab_gap_eV": 1.248, "highest_filled_state_shares": {"Si": 0.04, "O": 0.95, "Hf": 0.0, "W": 0.01, "Lu": 0.0}, "lowest_empty_state_shares": {"Si": 0.0, "O": 0.35, "Hf": 0.05, "W": 0.59, "Lu": 0.0}, "threshold_shift_V": 2.168, "largest_force_left_eV_per_angstrom": 0.089, "dopants": {"Lu": {"effective_coordination_number": 5.7, "oxygen_bond_angstrom": 2.227, "share_of_its_oxygens_on_Si": 0.0, "share_of_its_oxygens_on_Hf": 0.62}, "W": {"effective_coordination_number": 4.11, "oxygen_bond_angstrom": 1.799, "share_of_its_oxygens_on_Si": 0.08, "share_of_its_oxygens_on_Hf": 0.46}}, "Si_O_Si_bridges": 47, "oxygens_on_one_Si": 3, "O_O_bonds": 0}, "structure_from_the_learned_potentials": {"cell_angstrom": [10.5, 10.5, 30.0], "elements": "Si Si Si Si O Si O O O O O O O O Si O Si O O O O Si Si O Si O Si Si O Si O Si O O Si O O Si Si O Si O O O Si O Si O O O O O O O O Si O O O Si O O O O O O Si O O O Si O O O O Hf Hf Hf O O Hf O Hf O Hf O O Hf O O Hf Hf O O Hf Hf O O Hf Hf O O O O Hf O O Hf O Hf O O Hf O O O O O O O Hf O O O O Hf Hf O O O O O Hf Hf O O O O O O O O Hf Hf O O O W O O W O O O O O O O O O W O W O O O O O W Lu O W Lu", "tags": "10110101010010101001100110010000001010010001110011011111001011010101111012222222211112211112212111111122111221212121221211121121221112221212222211111111111111111111111111111", "positions_angstrom": [[4.9, 10.193, 11.565], [0.029, 0.477, 6.052], [3.554, 2.39, 11.55], [1.331, 1.172, 9.729], [0.359, 4.674, 5.413], [9.251, 2.581, 10.833], [9.82, 3.483, 7.435], [8.553, 1.262, 11.48], [0.684, 6.24, 7.623], [6.556, 9.983, 11.681], [0.181, 1.954, 5.401], [3.672, 9.9, 7.704], [10.13, 7.608, 9.812], [10.15, 7.222, 5.424], [4.381, 4.049, 9.265], [7.643, 7.976, 5.502], [10.328, 6.184, 9.017], [6.54, 6.491, 7.3], [8.519, 3.264, 5.132], [4.707, 10.29, 9.96], [1.14, 8.329, 11.884], [5.299, 6.483, 8.312], [2.772, 0.63, 7.103], [6.268, 2.768, 18.782], [8.087, 10.226, 11.124], [7.267, 3.893, 7.354], [9.726, 9.904, 8.573], [2.123, 4.998, 10.759], [4.418, 3.445, 7.803], [9.18, 8.419, 5.928], [9.658, 9.838, 5.253], [4.358, 3.107, 6.233], [4.987, 6.878, 5.221], [2.139, 1.494, 8.331], [8.849, 5.156, 12.559], [1.559, 10.446, 6.261], [3.922, 8.878, 12.002], [0.732, 6.16, 5.993], [6.57, 6.749, 5.712], [5.204, 7.974, 8.918], [3.713, 6.039, 5.884], [9.44, 8.628, 7.548], [3.912, 6.239, 7.488], [4.56, 2.862, 10.318], [4.071, 9.129, 9.057], [2.724, 6.37, 11.474], [8.556, 4.02, 8.309], [9.779, 0.637, 7.497], [4.426, 1.082, 12.256], [9.557, 6.536, 12.111], [2.232, 6.563, 5.491], [0.144, 2.212, 10.106], [5.468, 5.279, 9.385], [9.091, 9.115, 11.796], [8.303, 3.179, 9.651], [10.12, 7.916, 11.432], [7.074, 5.351, 5.061], [8.817, 5.601, 8.632], [9.443, 3.779, 11.932], [9.993, 3.36, 5.824], [0.618, 5.281, 10.139], [2.419, 1.27, 10.906], [3.708, 4.437, 5.536], [0.569, 10.207, 9.48], [3.584, 1.677, 6.144], [2.342, 3.657, 11.648], [7.146, 3.866, 5.73], [2.944, 4.742, 9.405], [2.779, 8.415, 9.751], [8.388, 10.042, 9.515], [2.667, 8.013, 11.335], [5.812, 2.971, 5.499], [0.751, 5.733, 21.215], [0.723, 6.638, 24.886], [7.726, 6.638, 24.879], [4.226, 0.019, 23.408], [5.975, 2.683, 24.509], [7.725, 0.021, 23.41], [5.975, 4.154, 23.116], [9.478, 6.682, 22.923], [9.474, 2.683, 24.515], [4.166, 1.278, 17.408], [0.564, 4.427, 19.528], [9.726, 0.493, 19.098], [9.274, 6.864, 20.912], [5.976, 6.682, 22.923], [9.476, 4.154, 23.125], [5.935, 6.787, 20.714], [3.894, 8.94, 14.959], [2.347, 0.813, 19.174], [4.274, 9.436, 19.735], [7.726, 5.269, 23.406], [7.721, 3.831, 24.936], [0.867, 8.419, 17.705], [0.726, 5.271, 23.411], [9.296, 4.821, 16.043], [7.618, 7.963, 21.021], [7.653, 5.456, 21.215], [9.843, 1.597, 17.219], [0.853, 9.758, 19.485], [0.72, 0.313, 21.263], [9.616, 3.041, 18.869], [2.472, 1.434, 22.926], [2.474, 9.407, 23.125], [9.476, 1.69, 20.785], [8.347, 8.546, 17.593], [2.349, 3.378, 19.203], [0.723, 0.021, 23.412], [5.977, 1.431, 22.926], [2.551, 1.899, 20.896], [2.472, 6.685, 22.928], [7.912, 1.038, 17.377], [4.225, 5.27, 23.407], [8.422, 8.583, 14.849], [4.227, 6.636, 24.881], [6.052, 5.502, 19.105], [9.474, 9.405, 23.12], [4.226, 3.828, 24.934], [0.655, 2.95, 20.987], [5.976, 9.403, 23.119], [5.973, 1.75, 20.782], [7.769, 2.863, 20.81], [2.326, 8.608, 20.089], [0.725, 1.388, 24.886], [4.309, 2.782, 20.858], [7.674, 4.353, 19.349], [2.475, 2.683, 24.512], [7.811, 0.351, 21.212], [7.724, 9.08, 24.936], [0.722, 9.081, 24.937], [9.494, 2.919, 15.883], [4.173, 0.303, 21.268], [2.689, 6.778, 20.91], [2.474, 7.933, 24.513], [4.226, 9.078, 24.935], [0.725, 3.831, 24.939], [10.262, 6.894, 16.07], [7.725, 1.388, 24.885], [4.342, 8.01, 21.18], [4.224, 1.386, 24.88], [2.475, 4.156, 23.122], [9.475, 1.434, 22.929], [5.976, 7.932, 24.509], [9.474, 7.932, 24.509], [10.147, 10.32, 16.221], [2.705, 6.671, 16.305], [1.396, 1.973, 16.79], [6.081, 4.056, 13.289], [8.943, 5.14, 14.179], [5.873, 0.365, 19.242], [9.426, 8.642, 16.213], [4.485, 3.479, 12.729], [5.527, 7.159, 16.513], [6.02, 2.717, 16.222], [4.185, 5.54, 21.249], [3.612, 3.848, 16.915], [9.38, 5.61, 19.329], [5.871, 8.304, 19.258], [3.632, 9.05, 17.785], [5.799, 4.998, 14.772], [6.16, 1.454, 17.38], [0.563, 4.91, 17.31], [2.842, 2.454, 17.678], [7.002, 2.688, 13.69], [7.218, 5.111, 12.217], [7.729, 4.791, 17.221], [9.93, 8.486, 20.038], [5.934, 10.197, 16.514], [1.34, 6.679, 17.317], [5.578, 5.042, 16.874], [1.968, 6.122, 18.999], [4.765, 8.77, 16.405], [7.732, 9.457, 19.517]]}, "structure_after_r2SCAN": {"cell_angstrom": [10.5, 10.5, 30.0], "elements": "Si Si Si Si O Si O O O O O O O O Si O Si O O O O Si Si O Si O Si Si O Si O Si O O Si O O Si Si O Si O O O Si O Si O O O O O O O O Si O O O Si O O O O O O Si O O O Si O O O O Hf Hf Hf O O Hf O Hf O Hf O O Hf O O Hf Hf O O Hf Hf O O Hf Hf O O O O Hf O O Hf O Hf O O Hf O O O O O O O Hf O O O O Hf Hf O O O O O Hf Hf O O O O O O O O Hf Hf O O O W O O W O O O O O O O O O W O W O O O O O W Lu O W Lu", "tags": "10110101010010101001100110010000001010010001110011011111001011010101111012222222211112211112212111111122111221212121221211121121221112221212222211111111111111111111111111111", "positions_angstrom": [[4.884, 10.175, 11.573], [0.029, 0.477, 6.052], [3.538, 2.357, 11.512], [1.321, 1.16, 9.709], [0.359, 4.674, 5.413], [9.255, 2.556, 10.828], [9.82, 3.483, 7.435], [8.571, 1.229, 11.488], [0.684, 6.24, 7.623], [6.544, 9.977, 11.686], [0.181, 1.954, 5.401], [3.672, 9.9, 7.704], [10.108, 7.56, 9.856], [10.15, 7.222, 5.424], [4.388, 4.048, 9.258], [7.643, 7.976, 5.502], [10.332, 6.161, 9.014], [6.54, 6.491, 7.3], [8.519, 3.264, 5.132], [4.677, 10.276, 9.978], [1.124, 8.295, 11.912], [5.299, 6.483, 8.312], [2.772, 0.63, 7.103], [6.301, 2.516, 18.995], [8.085, 10.197, 11.133], [7.267, 3.893, 7.354], [9.726, 9.904, 8.573], [2.125, 4.982, 10.764], [4.418, 3.445, 7.803], [9.18, 8.419, 5.928], [9.658, 9.838, 5.253], [4.358, 3.107, 6.233], [4.987, 6.878, 5.221], [2.139, 1.494, 8.331], [8.906, 5.081, 12.648], [1.559, 10.446, 6.261], [3.901, 8.867, 12.039], [0.732, 6.16, 5.993], [6.57, 6.749, 5.712], [5.192, 7.968, 8.937], [3.713, 6.039, 5.884], [9.44, 8.628, 7.548], [3.912, 6.239, 7.488], [4.559, 2.855, 10.319], [4.059, 9.119, 9.053], [2.72, 6.356, 11.485], [8.556, 4.02, 8.309], [9.779, 0.637, 7.497], [4.396, 1.069, 12.261], [9.578, 6.489, 12.22], [2.232, 6.563, 5.491], [0.145, 2.205, 10.101], [5.463, 5.281, 9.395], [9.06, 9.061, 11.828], [8.304, 3.187, 9.67], [10.104, 7.865, 11.464], [7.074, 5.351, 5.061], [8.817, 5.601, 8.632], [9.468, 3.724, 11.968], [9.993, 3.36, 5.824], [0.618, 5.256, 10.15], [2.399, 1.259, 10.9], [3.708, 4.437, 5.536], [0.564, 10.194, 9.488], [3.584, 1.677, 6.144], [2.376, 3.651, 11.682], [7.146, 3.866, 5.73], [2.94, 4.716, 9.417], [2.766, 8.417, 9.77], [8.397, 10.019, 9.533], [2.652, 7.998, 11.343], [5.812, 2.971, 5.499], [0.778, 5.463, 21.455], [0.748, 6.4, 25.115], [7.752, 6.4, 25.108], [4.251, -0.219, 23.637], [6.0, 2.446, 24.738], [7.751, -0.217, 23.639], [6.001, 3.916, 23.345], [9.503, 6.444, 23.152], [9.5, 2.445, 24.744], [4.204, 1.062, 17.662], [0.589, 4.159, 19.744], [9.765, 0.245, 19.319], [9.31, 6.605, 21.138], [6.002, 6.444, 23.152], [9.502, 3.916, 23.354], [5.966, 6.526, 20.919], [3.938, 8.652, 15.18], [2.399, 0.526, 19.411], [4.29, 9.18, 19.954], [7.751, 5.031, 23.635], [7.747, 3.593, 25.165], [0.883, 8.137, 17.968], [0.751, 5.033, 23.64], [9.329, 4.577, 16.149], [7.644, 7.694, 21.237], [7.69, 5.196, 21.444], [9.877, 1.359, 17.4], [0.88, 9.497, 19.694], [0.755, 0.06, 21.492], [9.644, 2.782, 19.098], [2.498, 1.196, 23.155], [2.5, 9.169, 23.354], [9.508, 1.437, 20.997], [8.406, 8.293, 17.852], [2.392, 3.117, 19.439], [0.749, -0.217, 23.641], [6.003, 1.193, 23.155], [2.58, 1.624, 21.117], [2.497, 6.447, 23.157], [7.951, 0.79, 17.613], [4.251, 5.032, 23.636], [8.383, 8.387, 15.126], [4.252, 6.398, 25.11], [6.101, 5.246, 19.32], [9.5, 9.168, 23.349], [4.252, 3.591, 25.163], [0.68, 2.694, 21.213], [6.002, 9.165, 23.348], [6.016, 1.5, 21.0], [7.803, 2.614, 21.015], [2.343, 8.347, 20.336], [0.75, 1.15, 25.115], [4.343, 2.509, 21.094], [7.717, 4.11, 19.533], [2.501, 2.445, 24.741], [7.84, 0.104, 21.452], [7.749, 8.842, 25.165], [0.748, 8.843, 25.166], [9.506, 2.668, 16.071], [4.2, 0.038, 21.504], [2.709, 6.52, 21.134], [2.5, 7.695, 24.742], [4.251, 8.84, 25.164], [0.751, 3.593, 25.168], [10.278, 6.658, 16.277], [7.751, 1.15, 25.114], [4.369, 7.744, 21.39], [4.25, 1.149, 25.11], [2.501, 3.918, 23.352], [9.5, 1.196, 23.158], [6.001, 7.694, 24.738], [9.5, 7.694, 24.738], [10.198, 10.062, 16.468], [2.724, 6.417, 16.542], [1.417, 1.76, 17.033], [6.113, 3.963, 13.405], [9.061, 4.963, 14.282], [5.91, 0.11, 19.474], [9.447, 8.399, 16.441], [4.55, 3.473, 12.744], [5.569, 6.913, 16.77], [6.088, 2.452, 16.426], [4.208, 5.288, 21.482], [3.628, 3.625, 17.117], [9.422, 5.359, 19.558], [5.892, 8.054, 19.484], [3.658, 8.8, 18.002], [5.815, 4.818, 14.962], [6.203, 1.196, 17.602], [0.549, 4.656, 17.505], [2.882, 2.235, 17.891], [6.99, 2.557, 13.781], [7.26, 5.054, 12.393], [7.798, 4.554, 17.401], [9.972, 8.251, 20.335], [5.961, 9.967, 16.719], [1.347, 6.408, 17.536], [5.641, 4.781, 17.026], [1.978, 5.856, 19.22], [4.804, 8.519, 16.63], [7.765, 9.2, 19.748]]}, "run_times": ["melt and quench of 2 cells with the learned potential PET-MAD, 64 runs (173 atoms): 2,756 to 6,761 s each on 4 vCPUs (AMD EPYC, Intel Xeon).", "r²SCAN relaxation, 127 runs (173 atoms): 136 to 1,190 s each on 16 vCPUs (AMD EPYC, Intel Xeon).", "HSE06 single point, 4 runs (173 atoms): 491 to 932 s each on 16 vCPUs (AMD EPYC, Intel Xeon)."]}